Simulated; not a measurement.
{"formula": "Cs3Sb2Cl9", "space_group": "P-3m1", "property": "orbital make-up of the electronic states", "method": {"name": "r²SCAN+rVV10, with Löwdin's projections of the states", "program": "our DFT code", "known_error": "In our tests on 61 crystals, our DFT code and VASP agreed within 0.05 eV on a centre and 1 point on a share nine times in ten, but another choice of orbitals often changes a share by 10 to 60% of itself, and typically moves a centre by 0.1 eV, or by 0.3 for an early metal's d and 0.7 for a metal's p."}, "notes": ["Our DFT code projects the states on free atoms' orbitals, made orthogonal by Löwdin's method, and our own script averages over energy, so counts and shares are approximate.", "A shell's centre is the mean energy of the middle 80% of its filled states, over all its element's atoms, and its marks are the means around their 10% and 90% points. Its count includes its share of the bonds, so a formally empty shell has one too.", "Energies are from the valence-band top, and states are counted down to −17 eV. A shell may have gaps between its marks, so its centre is a mean and needn't be a level. Weight in a distant band can pull a mark far out, and the centre too.", "The shares of the highest filled and the lowest empty state are means over any states that are degenerate with them. Those within 0.3 eV can differ, since a flatter band nearby can outweigh that state.", "The rest of the states lies in shells that aren't named, such as most elements' outer s, or in no orbital, as between the atoms. Most metals' empty p shells aren't projected on, so their neighbours' counts and shares take in part of that weight.", "The empty d shell of Cs isn't projected on, so the other atoms' shares take in part of that weight.", "These states are calculated without spin–orbit coupling, which would split Cs 5p and Sb 5p.", "The remaining notes are on the crystal's structure and ground state.", "The gap of a halide in r²SCAN+rVV10 is typically 25 to 35% too narrow, by our tests.", "With spin–orbit coupling a gap in r²SCAN+rVV10 is usually too narrow, so it needn't be nearer the real one than the gap without."], "structure": {"cell": {"a": 7.497, "c": 9.231}, "sites": [["Cs", "1a", 0, 0, 0], ["Cs", "2d", "1/3", "2/3", 0.3311], ["Sb", "2d", "1/3", "2/3", 0.8094], ["Cl", "3e", 0.5, 0, 0], ["Cl", "6i", 0.1714, 0.8286, 0.6611]], "relaxed_in": "r²SCAN+rVV10", "starting_structure": "a calculated one from the Materials Project"}, "values": {"filled_shells": {"Cs 5p": {"electrons_per_atom": 6.0, "centre_eV": -7.76, "lower_mark_eV": -7.9, "upper_mark_eV": -7.7}, "Sb 5s": {"electrons_per_atom": 1.9, "centre_eV": -7.76, "lower_mark_eV": -13.3, "upper_mark_eV": -0.7}, "Sb 5p": {"electrons_per_atom": 2.0, "centre_eV": null, "lower_mark_eV": null, "upper_mark_eV": -3.2}, "Cl 3p": {"electrons_per_atom": 5.5, "centre_eV": -2.99, "lower_mark_eV": -4.9, "upper_mark_eV": -2.1}}, "shares_within_0.3_eV_of_the_valence_band_top_percent": {"Cl 3p": 68, "Sb 5s": 28, "Sb 5p": 1, "the rest": 2}, "shares_within_0.3_eV_of_the_conduction_band_bottom_percent": {"Sb 5p": 65, "Cl 3p": 22, "Sb 5s": 1, "the rest": 12}, "shares_of_the_highest_filled_state_percent": {"Cl 3p": 69, "Sb 5s": 30, "the rest": 1}, "shares_of_the_lowest_empty_state_percent": {"Sb 5p": 67, "Cl 3p": 20, "the rest": 12}}, "ground_state": {"method": "r²SCAN+rVV10", "program": "our DFT code", "energy_above_hull_meV_per_atom": 0, "magnetic_order": "none"}, "notes_on_the_results": {"notes": ["Part of Sb 5p lies far down, among the s bands, which pull its lower mark down to −15.4 eV, and can pull its centre too, which comes out at −6.13 eV, so neither is given as a value.", "The highest energy at which Cs 5p holds most of the states is −7.65 eV, and the next band begins 2.25 eV above that."]}, "run_times": {"this_property": ["Our DFT code, r²SCAN+rVV10 single point with density of states (14 atoms, 48 k-points, 486-point k-mesh for the density of states): 21 s on 16 vCPUs (AMD EPYC)."]}}